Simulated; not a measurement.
{"formula": "VSiF6", "space_group": "R-3", "property": "magnetic ordering temperature, exchange couplings and magnons", "method": {"name": "r²SCAN+U (U = 1 eV on V) fit to collinear orders' energies, with a classical Monte Carlo", "program": "The DFT code and UppASD 6.0.2", "known_error": "On oxides and fluorides with a U it was mostly too low, and came within a quarter of the measured ordering temperature for 7 of 9 in our first test but only 1 of 11 in a second, where it gave 0.1 to 2 times the measured one, and it was far too high for a ferromagnetic iodide."}, "notes": ["These values belong to the calculated collinear order, which may well not be the real one, and another order would have others.", "The couplings are from the energies of collinear orders, with the relaxed crystal held. 20 runs were made, in cells of up to 32 atoms. The k-meshes have 24 to 60 points.", "The Curie–Weiss temperature is much rougher than an ordering temperature, and can have the wrong sign where couplings compete.", "A coupling's neighbours are the number of such pairs that an atom of its first site has, on average.", "With the same couplings, quantum spins S would have mean-field and Curie–Weiss temperatures (S + 1)/S times as large as these classical ones.", "With a U the couplings and magnons may still be too strong. Classical spins order too low, which can hide that in the temperature.", "The remaining notes are on the crystal's structure and ground state.", "In our tests on five chlorides and bromides, the gap in r²SCAN with a U was up to 1.5 eV too narrow. We have tested no fluoride, whose gap may be several eV too narrow.", "r²SCAN+U can choose the wrong magnetic order, or give one to a crystal that really has none."], "caution": "The crystal's structure or ground state is in some doubt; see the notes after the results.", "structure": {"cell": {"a": 4.933, "c": 13.118}, "sites": [["V", "3a", 0, 0, 0], ["Si", "3b", 0, 0, 0.5], ["F", "18f", 0.027, 0.2925, 0.5744]], "relaxed_in": "r²SCAN+U (U = 1 eV on V)", "starting_structure": "a calculated one from the Alexandria database"}, "values": {"curie_temperature_K": 1.0, "mean_field_temperature_K": 1.4, "curie_weiss_temperature_K": 1.4, "model_keeps_the_order": true, "magnon_bandwidth_meV": 0.5, "spin_wave_stiffness_meV_Å2": 0.85, "exchange_stiffness_pJ_per_m": 0.01, "mean_spins_with_what_they_induce_μB": {"V": 3.0}, "chief_couplings": [{"pair": "V–V", "distance_Å": 5.22, "neighbours": 6, "J_meV": 0.06}]}, "ground_state": {"method": "r²SCAN+U", "program": "dft", "energy_above_hull_meV_per_atom": 0, "magnetic_order": "ferromagnetic", "kind_of_order_is_decided_in_this_method": false}, "notes_on_the_results": {"notes": ["They are fitted to E = −Σ J e·e over pairs of unit vectors, so a positive J favours parallel spins. There are 7 couplings, out to 9.2 Å, which take in those of longer bonds. Of the couplings, 6 are too small to tell from none, and taken as none. The fit misses the energies by 0.01 meV per spin, where those energies span 0.38 meV per spin.", "All of one atom's couplings add up to: V +0.37 meV.", "In the model this order is stable against every small turn, so no spiral, canting or other order lies lower.", "The magnons are from linear spin-wave theory without anisotropy. Their stiffness is the geometric mean of three principal values that run from 0.51 to 2.4 meV Å².", "The remaining notes are on the crystal's structure and ground state.", "The magnetic order is undecided, since the lowest states are too close to rank with confidence.", "The gap depends on the order: in r²SCAN+U and on the same k-points, another state, with opposed spins and no net moment, has a gap that is 0.12 eV wider."]}, "run_times": {"this_property": ["r²SCAN+U single point, 4 runs (spin-polarised): from 8 s (16 atoms, 50 k-points) to 14 s (32 atoms, 25 k-points) on 4 vCPUs (AMD EPYC), summing to 44 s.", "r²SCAN+U single point, 16 runs (spin-polarised): from 7 s (16 atoms, 60 k-points) to 17 s (32 atoms, 36 k-points) on 16 vCPUs (AMD EPYC), summing to 2.9 min.", "UppASD, classical Heisenberg Monte Carlo temperature scan with the model's ground state and spin waves (1 spin and 3 couplings per cell, supercells of some thousands of spins): 18 s on 16 vCPUs (Intel Xeon).", "Together these used 55 vCPU-minutes."]}}